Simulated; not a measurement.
{"material": "amorphous SiO₂/largely crystalline HfO₂ with an oxide layer of 50% B and 50% In", "family": "dipole layers between amorphous silica and largely crystalline hafnia", "design": {"dopant": "B", "codopant": "In", "share": 50}, "added_cations_1e14_per_cm2": {"B": 3.63, "In": 3.63}, "method": "Learned potentials made this structure. NEP89 quenched the two films, and PET-MAD relaxed them, and then, with every mass set to 25 u, melted the middle of the stack at 5000 K, held it at 3200 K for 4.5 ps, cooled it to 1400 K in 9 ps and then to 100 K, and relaxed it. r²SCAN at 500 eV (PAW, Γ point, dipole correction) then relaxed it for up to 12 steps, towards 0.12 eV/Å. Atoms tagged 0 stayed where the potentials put them, and those tagged 2 moved as one body. The undoped stacks' and crystalline oxides' values were calculated beforehand in the DFT code, with the same PAW files. A threshold shift is the vacuum step of a blank, which is the same stack with a layer of HfO₂, less this stack's.", "check_against_measurements": "This method missed its check: for six elements, differences between mean shifts were 0.32 V off, where 0.25 was allowed and predicting no change gives 0.44. That supports a large change's direction, and not its size. The other quantities are unchecked. No measured shift was compared for B. No measured shift was compared for In.", "limits": "There is no silicon channel, gate metal or fixed charge, and the layer was put at the interface by hand. The potentials have no explicit long-range electrostatics. PET-MAD's energies favour large dipoles more than r²SCAN's do, so it probably exaggerates differences between layers. The slab's free faces can set its gap. The melt's height is fixed by an assumed volume for each oxide, which the added thickness mostly repeats.", "note": "This is one small glass. Its step scatters from glass to glass by 0.6 to 1.2 V, depending on the layer, so only the mean of many is a prediction. A state's shares are as the DFT code divides it among the atoms, and another division would give other shares.", "zero_of_the_shifts": "The blank only adds HfO₂ to HfO₂, which should shift nothing, yet its vacuum step lies 0.26 ± 0.05 V from that of the stack with no layer, for an unknown cause. So the zero of these shifts is unsure by about that much, and those from the blank were mostly more negative than the measured ones. This layer's mean shift is negative from the blank and positive from the stack with no layer, so the calculation doesn't show which way it moves a threshold.", "threshold_shift_of_all_cells_V": {"mean": -0.071, "standard_error": 0.074, "cells": 126, "mean_from_the_stack_with_no_layer": 0.189}, "r2SCAN": {"vacuum_step_hafnia_less_silica_eV": -1.923, "slab_gap_eV": 3.777, "highest_filled_state_shares": {"O": 0.95, "Si": 0.01, "Hf": 0.02, "B": 0.0, "In": 0.01}, "lowest_empty_state_shares": {"O": 0.53, "Si": 0.02, "Hf": 0.12, "B": 0.03, "In": 0.3}, "threshold_shift_V": 0.821, "largest_force_left_eV_per_angstrom": 0.098, "dopants": {"B": {"effective_coordination_number": 2.87, "oxygen_bond_angstrom": 1.373, "share_of_its_oxygens_on_Si": 0.17, "share_of_its_oxygens_on_Hf": 0.67}, "In": {"effective_coordination_number": 4.46, "oxygen_bond_angstrom": 2.09, "share_of_its_oxygens_on_Si": 0.38, "share_of_its_oxygens_on_Hf": 0.5}}, "Si_O_Si_bridges": 43, "oxygens_on_one_Si": 10, "O_O_bonds": 0}, "structure_from_the_learned_potentials": {"cell_angstrom": [10.5, 10.5, 29.0], "elements": "O Si O Si O O Si Si O Si O Si O O O O Si O O O O Si Si O O O Si O O O O O Si O O O O Si O O O O Si O O Si Si Si O O O Si O O Si O O O O O O Si Si O O O O O Si Si Si Si O O O O O Hf O Hf O Hf O O O O Hf O O O Hf O O O Hf Hf O O O O O Hf O O O Hf O O O O O Hf Hf Hf Hf Hf Hf O O Hf O O O O Hf Hf O Hf O O Hf O Hf O O O O Hf Hf Hf O O O O O O O B O B O O In O In O In O O B O B In O", "tags": "11000111100000111010100001100110101010001001010000001100100111111111110012121112111122121221121111122122122212211212212221221212222211112212121111111111111111111111", "positions_angstrom": [[7.341, 4.629, 18.401], [6.679, 1.156, 10.677], [5.775, 4.204, 5.651], [0.482, 7.724, 6.294], [7.397, 4.171, 7.661], [2.906, 3.944, 10.122], [4.472, 10.362, 12.121], [1.227, 8.696, 12.398], [6.552, 4.156, 13.091], [7.151, 4.893, 6.214], [1.87, 5.605, 8.529], [2.647, 4.184, 8.54], [4.549, 8.046, 6.552], [10.038, 4.964, 7.525], [6.737, 2.456, 9.704], [7.109, 6.756, 13.592], [5.819, 6.987, 10.024], [0.224, 9.252, 5.75], [7.245, 7.83, 10.01], [6.677, 8.81, 7.665], [5.413, 1.11, 11.66], [1.114, 0.074, 6.202], [10.056, 5.0, 5.894], [2.691, 8.866, 8.455], [0.391, 0.531, 7.57], [0.745, 4.533, 11.565], [2.257, 3.938, 11.619], [0.072, 7.45, 7.87], [1.223, 1.496, 5.421], [9.958, 5.955, 9.918], [10.24, 1.973, 12.483], [8.544, 4.627, 5.39], [3.114, 8.692, 10.06], [0.797, 4.043, 5.414], [3.581, 0.47, 13.352], [3.434, 2.932, 5.705], [6.821, 10.333, 9.771], [5.918, 7.465, 7.183], [4.088, 4.281, 7.804], [10.306, 6.548, 5.412], [1.824, 7.181, 15.8], [8.363, 1.619, 7.755], [0.286, 5.98, 8.55], [9.106, 3.474, 10.604], [2.669, 10.062, 6.256], [7.019, 5.539, 12.48], [9.507, 0.617, 8.378], [7.537, 9.067, 9.01], [5.611, 6.534, 8.475], [2.092, 7.518, 6.242], [8.942, 9.605, 8.483], [4.738, 3.371, 6.608], [7.952, 1.302, 11.665], [9.896, 1.125, 9.883], [7.131, 2.637, 8.145], [1.788, 3.089, 7.667], [1.527, 9.891, 15.684], [5.706, 2.26, 7.378], [6.842, 6.506, 6.246], [4.339, 6.146, 15.195], [3.575, 10.078, 10.779], [9.32, 1.958, 11.149], [2.374, 8.581, 15.252], [6.114, 5.885, 11.172], [2.216, 2.315, 11.862], [1.138, 10.323, 12.331], [4.388, 7.703, 10.288], [1.835, 8.184, 10.951], [1.219, 1.368, 12.696], [9.763, 4.864, 11.084], [1.808, 2.898, 6.03], [3.081, 8.616, 6.89], [2.323, 8.309, 13.59], [2.022, 8.991, 23.606], [9.243, 0.595, 15.254], [5.523, 8.989, 23.602], [8.929, 2.366, 18.879], [0.109, 1.066, 19.328], [4.019, 2.318, 14.83], [3.773, 2.591, 23.168], [4.894, 8.105, 18.664], [2.024, 4.162, 17.932], [7.066, 10.361, 17.87], [1.038, 2.332, 17.831], [3.776, 4.061, 21.777], [7.275, 4.06, 21.786], [3.582, 6.901, 19.464], [2.031, 6.548, 23.551], [1.882, 7.845, 19.304], [0.272, 4.064, 21.79], [7.272, 2.587, 23.173], [1.756, 1.642, 14.281], [5.872, 2.417, 19.192], [9.022, 6.547, 23.558], [5.239, 9.444, 17.257], [9.095, 4.021, 17.601], [2.274, 4.234, 16.019], [4.046, 0.439, 17.624], [9.541, 2.712, 16.047], [2.026, 3.739, 23.598], [7.277, 1.334, 21.587], [3.895, 1.226, 19.4], [3.781, 6.589, 21.592], [0.265, 1.338, 21.592], [7.28, 7.092, 17.462], [5.525, 5.178, 22.074], [0.27, 9.309, 21.792], [7.276, 6.587, 21.596], [5.335, 4.365, 16.42], [3.771, 9.309, 21.786], [9.021, 3.738, 23.606], [7.56, 6.481, 19.409], [0.264, 6.678, 19.497], [3.774, 7.84, 23.179], [0.602, 1.062, 16.152], [0.272, 7.842, 23.186], [9.023, 5.179, 22.082], [9.134, 7.726, 19.212], [5.524, 1.295, 23.538], [7.273, 7.839, 23.182], [3.772, 1.334, 21.586], [3.541, 3.147, 18.784], [7.275, 9.306, 21.788], [5.524, 6.545, 23.552], [2.12, 5.551, 14.574], [0.271, 2.591, 23.176], [10.221, 0.031, 17.634], [5.524, 10.423, 22.069], [0.275, 6.59, 21.6], [9.021, 8.99, 23.61], [2.021, 10.426, 22.075], [5.52, 3.737, 23.599], [7.325, 1.045, 19.454], [2.014, 0.483, 19.877], [8.948, 7.654, 15.858], [0.208, 5.168, 17.986], [2.021, 1.299, 23.543], [9.021, 10.426, 22.076], [5.39, 4.156, 18.483], [2.026, 5.18, 22.076], [3.849, 5.643, 17.655], [9.019, 1.296, 23.549], [9.098, 5.323, 20.011], [5.457, 5.592, 19.903], [9.027, 0.042, 20.029], [5.244, 9.068, 12.64], [8.674, 5.502, 12.141], [8.599, 1.83, 15.5], [0.28, 5.4, 14.19], [8.191, 6.678, 16.53], [3.95, 8.813, 15.67], [10.29, 8.111, 12.727], [5.818, 3.206, 14.667], [2.093, 5.298, 19.822], [9.358, 6.787, 13.949], [8.461, 5.385, 16.199], [5.495, 7.971, 14.324], [2.937, 4.729, 12.844], [7.298, 2.041, 15.43], [4.473, 5.461, 16.339], [5.504, 0.078, 20.009], [3.237, 1.498, 14.17], [8.437, 9.543, 16.545], [6.515, 9.145, 15.68]]}, "structure_after_r2SCAN": {"cell_angstrom": [10.5, 10.5, 29.0], "elements": "O Si O Si O O Si Si O Si O Si O O O O Si O O O O Si Si O O O Si O O O O O Si O O O O Si O O O O Si O O Si Si Si O O O Si O O Si O O O O O O Si Si O O O O O Si Si Si Si O O O O O Hf O Hf O Hf O O O O Hf O O O Hf O O O Hf Hf O O O O O Hf O O O Hf O O O O O Hf Hf Hf Hf Hf Hf O O Hf O O O O Hf Hf O Hf O O Hf O Hf O O O O Hf Hf Hf O O O O O O O B O B O O In O In O In O O B O B In O", "tags": "11000111100000111010100001100110101010001001010000001100100111111111110012121112111122121221121111122122122212211212212221221212222211112212121111111111111111111111", "positions_angstrom": [[7.483, 4.476, 18.186], [6.693, 1.16, 10.67], [5.775, 4.204, 5.651], [0.482, 7.724, 6.294], [7.397, 4.171, 7.661], [2.962, 3.907, 10.089], [4.532, 10.29, 12.043], [1.247, 8.598, 12.339], [6.616, 3.988, 12.902], [7.151, 4.893, 6.214], [1.87, 5.605, 8.529], [2.647, 4.184, 8.54], [4.549, 8.046, 6.552], [10.038, 4.964, 7.525], [6.745, 2.466, 9.707], [7.148, 6.599, 13.527], [5.834, 6.97, 10.016], [0.224, 9.252, 5.75], [7.248, 7.831, 10.011], [6.677, 8.81, 7.665], [5.42, 1.099, 11.647], [1.114, 0.074, 6.202], [10.056, 5.0, 5.894], [2.691, 8.866, 8.455], [0.391, 0.531, 7.57], [0.799, 4.443, 11.506], [2.309, 3.845, 11.566], [0.072, 7.45, 7.87], [1.223, 1.496, 5.421], [9.974, 5.928, 9.922], [10.292, 1.897, 12.452], [8.544, 4.627, 5.39], [3.127, 8.638, 10.032], [0.797, 4.043, 5.414], [3.615, 0.31, 13.288], [3.434, 2.932, 5.705], [6.819, 10.337, 9.764], [5.918, 7.465, 7.183], [4.088, 4.281, 7.804], [10.306, 6.548, 5.412], [1.939, 7.106, 15.765], [8.363, 1.619, 7.755], [0.286, 5.98, 8.55], [9.156, 3.405, 10.551], [2.669, 10.062, 6.256], [7.065, 5.418, 12.39], [9.507, 0.617, 8.378], [7.537, 9.067, 9.01], [5.611, 6.534, 8.475], [2.092, 7.518, 6.242], [8.942, 9.605, 8.483], [4.738, 3.371, 6.608], [7.964, 1.286, 11.664], [9.92, 1.065, 9.889], [7.131, 2.637, 8.145], [1.788, 3.089, 7.667], [1.658, 9.819, 15.523], [5.706, 2.26, 7.378], [6.842, 6.506, 6.246], [4.442, 6.064, 15.024], [3.604, 10.028, 10.727], [9.345, 1.905, 11.139], [2.476, 8.484, 15.153], [6.155, 5.826, 11.112], [2.26, 2.213, 11.752], [1.177, 10.227, 12.293], [4.383, 7.637, 10.294], [1.844, 8.109, 10.892], [1.273, 1.28, 12.602], [9.82, 4.784, 11.035], [1.808, 2.898, 6.03], [3.081, 8.616, 6.89], [2.36, 8.142, 13.5], [2.184, 8.837, 23.374], [9.353, 0.524, 15.042], [5.684, 8.835, 23.37], [9.088, 2.228, 18.666], [0.264, 0.909, 19.112], [4.123, 2.14, 14.755], [3.935, 2.437, 22.937], [5.018, 7.98, 18.465], [2.176, 4.027, 17.727], [7.217, 10.25, 17.654], [1.181, 2.205, 17.636], [3.937, 3.907, 21.546], [7.436, 3.906, 21.555], [3.735, 6.752, 19.242], [2.193, 6.394, 23.319], [2.034, 7.694, 19.095], [0.434, 3.91, 21.558], [7.434, 2.433, 22.941], [1.845, 1.576, 14.166], [6.025, 2.278, 18.974], [9.184, 6.393, 23.326], [5.389, 9.33, 17.071], [9.246, 3.915, 17.422], [2.407, 4.137, 15.825], [4.207, 0.332, 17.407], [9.683, 2.632, 15.85], [2.188, 3.586, 23.366], [7.438, 1.181, 21.355], [4.066, 1.098, 19.182], [3.943, 6.435, 21.36], [0.427, 1.184, 21.36], [7.336, 6.949, 17.275], [5.687, 5.024, 21.843], [0.432, 9.155, 21.561], [7.437, 6.433, 21.364], [5.47, 4.25, 16.19], [3.933, 9.155, 21.554], [9.182, 3.584, 23.374], [7.695, 6.324, 19.196], [0.419, 6.54, 19.259], [3.936, 7.686, 22.947], [0.708, 0.985, 15.969], [0.434, 7.689, 22.954], [9.184, 5.025, 21.85], [9.268, 7.554, 18.983], [5.686, 1.141, 23.306], [7.435, 7.685, 22.951], [3.933, 1.18, 21.355], [3.695, 3.012, 18.575], [7.437, 9.153, 21.556], [5.686, 6.391, 23.32], [2.219, 5.523, 14.451], [0.433, 2.437, 22.944], [10.341, -0.092, 17.418], [5.685, 10.269, 21.837], [0.436, 6.436, 21.369], [9.182, 8.836, 23.378], [2.183, 10.272, 21.843], [5.682, 3.583, 23.367], [7.49, 0.921, 19.233], [2.178, 0.339, 19.649], [9.056, 7.554, 15.73], [0.373, 5.041, 17.763], [2.183, 1.145, 23.311], [9.183, 10.273, 21.844], [5.536, 4.007, 18.252], [2.188, 5.026, 21.844], [3.997, 5.507, 17.455], [9.181, 1.142, 23.318], [9.256, 5.154, 19.769], [5.603, 5.432, 19.683], [9.181, -0.106, 19.805], [5.357, 9.009, 12.502], [8.725, 5.394, 12.096], [8.723, 1.755, 15.322], [0.39, 5.329, 14.07], [8.284, 6.568, 16.37], [4.063, 8.717, 15.518], [10.303, 8.035, 12.665], [5.898, 3.032, 14.472], [2.233, 5.151, 19.615], [9.41, 6.65, 13.852], [8.604, 5.291, 16.019], [5.578, 7.875, 14.163], [3.024, 4.62, 12.77], [7.42, 1.983, 15.327], [4.607, 5.344, 16.138], [5.668, -0.07, 19.779], [3.311, 1.36, 14.082], [8.561, 9.467, 16.295], [6.638, 9.063, 15.468]]}, "run_times": ["melt and quench of 2 cells with the learned potential PET-MAD, 64 runs (164 atoms): 2,041 to 6,182 s each on 4 vCPUs (AMD EPYC, Intel Xeon).", "r²SCAN relaxation, 128 runs (164 atoms): 115 to 1,090 s each on 16 vCPUs (AMD EPYC, Intel Xeon).", "HSE06 single point, 4 runs (164 atoms): 442 to 849 s each on 16 vCPUs (AMD EPYC, Intel Xeon)."]}